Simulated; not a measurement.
{"formula": "CaRu2O6", "space_group": "Pnma", "property": "electronic permittivity and Born charges", "method": {"name": "HSE06 perturbation theory, with the ions held, on the structure from r²SCAN, in its magnetic order", "program": "dft", "known_error": "In our tests of HSE06 on 15 magnetic insulators, beside four in which it gave no value or didn't finish, the electronic permittivity was typically 6% from the measured one, and no crystal's mean error was much over 10%, except in two compounds of Eu, whose values were 20 and 51% too high, but no tested crystal had a moment on a 4d or 5d metal."}, "notes": ["The indices and the reflectance, at normal incidence, hold well below the gap and above the vibrations, and the polarisability is by Clausius and Mossotti's relation. A single permittivity is a mean over directions, and the single index and the reflectance follow from the mean electronic permittivity. The principal indices are listed lowest first, and the birefringence is their spread.", "Tensors have x along a and y in the plane of a and b, and a Born tensor is that of the atom at its site's listed position, with a row for each direction of the field. An element's sites are numbered in the structure's order.", "The structure's stability wasn't tested in HSE06.", "The remaining notes are on the crystal's structure and ground state.", "r²SCAN can choose the wrong magnetic order, or give one to a crystal that really has none."], "caution": "Some of these results are doubtful; see the notes after them.", "structure": {"cell": {"a": 10.782, "b": 7.309, "c": 5.294}, "sites": [["Ca", "4c", 0.0456, 0.25, 0.0452], ["Ru", "8d", 0.1394, 0.501, 0.5589], ["O", "4c", 0.1446, 0.25, 0.4457], ["O", "4c", 0.3744, 0.25, 0.1733], ["O", "8d", 0.0231, 0.5418, 0.2742], ["O", "8d", 0.2177, 0.0627, 0.8676]], "relaxed_in": "r²SCAN", "starting_structure": "a guess, made by putting other elements into another crystal's structure, and relaxing or resizing it with learned potentials"}, "values": {"electronic_permittivity": 9.9, "refractive_index": 3.15, "principal_refractive_indices": [2.949, 3.071, 3.401], "birefringence": 0.452, "reflectance_below_the_gap": 0.268, "electronic_polarisability_Å3_per_formula_unit": 18.6, "electronic_permittivity_tensor": [[9.43, 0, 0], [0, 11.6, 0], [0, 0, 8.7]], "born_charges_e": [{"site": "Ca", "mean": 2.68, "tensor": [[2.29, 0, -0.4], [0, 2.32, 0], [-0.15, 0, 3.44]]}, {"site": "Ru", "mean": 8.61, "tensor": [[8.39, -0.09, 1.37], [-0.5, 10.94, 2.57], [-0.54, -1.13, 6.51]]}, {"site": "O1", "mean": -3.71, "tensor": [[-1.24, 0, -0.43], [0, -8.32, 0], [-0.24, 0, -1.57]]}, {"site": "O2", "mean": -3.62, "tensor": [[-1.35, 0, -0.33], [0, -8.21, 0], [-0.58, 0, -1.3]]}, {"site": "O3", "mean": -2.88, "tensor": [[-4.48, 0.09, -0.8], [0.24, -1.84, -0.15], [-0.17, 0.2, -2.32]]}, {"site": "O4", "mean": -3.4, "tensor": [[-3.75, 0.14, -2.63], [0.32, -1.99, -0.36], [-3.1, -0.15, -4.47]]}]}, "ground_state": {"method": "r²SCAN", "program": "dft", "energy_above_hull_meV_per_atom": 0, "magnetic_order": "antiferromagnetic"}, "notes_on_the_results": {"notes": ["Where the gap without exact exchange is narrow or closed, as it is here, HSE06's electronic permittivity can be far off.", "The remaining notes are on the crystal's structure and ground state.", "Without a U, the gap in r²SCAN of a compound with moments on an open d shell can be several times too narrow.", "The ground state leaves out spin–orbit coupling, which is strong on Ru, and can change or remove the moments, and with them the order and any gap."]}, "run_times": {"this_property": ["HSE06 single point (36 atoms, 16 k-points, spin-polarised): 4.7 min on 16 vCPUs (Intel Xeon).", "HSE06 DFPT permittivity and Born charges with their ground state (36 atoms, 16 k-points, further k-points of its own for the field's response, spin-polarised): 50 min on 32 vCPUs (Intel Xeon).", "Together these used 28 vCPU-hours."]}}